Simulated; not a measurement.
{"formula": "ZrFe4Pd", "space_group": "F-43m", "property": "optical response and colour of a metal", "method": {"name": "r²SCAN", "program": "dft", "known_error": "In our tests on 21 metals, its reflectance near 633 nm missed the measured one by 4 percentage points in the median, but by 19 to 28 in copper, TiN and AuAl₂, and in an earlier test by 38 in VN."}, "notes": ["The spectrum is that of independent particles, without local fields or spin–orbit coupling. The free electrons' damping isn't calculated, but taken as 0.1 eV. The transitions between bands are smeared by 0.1 eV, and their lifetimes, which would smooth peaks and dips, are left out.", "A reflectance is a flat surface's at normal incidence, and the colour is that of its mirror reflection in daylight. They and ε are means over polarisations. The film is free-standing and has that mean ε, and the sunlight is AM1.5G. The sphere is far smaller than the wavelength, and a value for a range is a mean over photon energy.", "These are the figures of the magnetic order that is given, and can change much with that order. The plasma energy and colour can be far off if the moments are false.", "The lowest plasmon is taken as the first energy at which ε₁ rises through zero with an ε₂ under 2, or under 5 if that zero is sharp. The strongest peak of energy loss can lie far higher. Over 8 eV ε₁ often grazes zero, so the plasmon can be many eV wide, and another zero could have counted. Its energy hasn't been tested against measurement.", "The remaining notes are on the crystal's structure and ground state.", "r²SCAN puts the magnetic metals Cr, Fe and Co too low in energy beside many of their compounds, so one that has been made can seem unstable, most of all where that element is among its competing phases.", "r²SCAN can give a metal moments that are too large, or that the real one lacks, and can choose the wrong order."], "structure": {"cell": {"a": 6.932}, "sites": [["Zr", "4a", 0, 0, 0], ["Fe", "16e", 0.625, 0.625, 0.625], ["Pd", "4c", 0.25, 0.25, 0.25]], "relaxed_in": "r²SCAN", "starting_structure": "a calculated one from the Alexandria database"}, "values": {"unscreened_plasma_energy_of_free_electrons_eV": 3.06, "lowest_plasmon_eV": 14.69, "interband_onset_eV": null, "reflectance_percent": {"450 nm": 54, "550 nm": 63, "633 nm": 62, "650 nm": 62}, "permittivity_at_633_nm": {"ε1": -5.3, "ε2": 28}, "interband_ε2": {"0.5 eV": 50, "0.75 eV": 56, "1 eV": 57, "1.25 eV": 45, "1.5 eV": 41, "2 eV": 27, "3 eV": 13, "5 eV": 9.1}, "plasmonic_quality_−ε1/ε2_at_633_nm": 0.19, "colour_CIELAB": {"L*": 83, "a*": -2, "b*": 7, "C*": 8}, "sunlight_absorbed_by_an_opaque_piece_percent": 38, "daylight_through_a_10_nm_film_percent": 19, "absorption_of_a_small_sphere_in_water_um2_per_um3": {"400 to 700 nm": 15, "700 to 1350 nm": 3.3}, "mean_interband_ε2_from_800_to_2500_nm": 50}, "ground_state": {"method": "r²SCAN", "program": "dft", "energy_above_hull_meV_per_atom": 102, "magnetic_order": "ferrimagnetic"}, "notes_on_the_results": {"notes": ["The mean ε₁ first rises through zero at 0.41 eV, but with an ε₂ of 64 that is too damped to count as a plasmon. The lowest zero that is sharp, or has little loss, is the plasmon at 14.69 eV.", "The mean ε₂ of the transitions between bands is already over 1 at 0.3 eV, the lowest energy that is looked at, so no onset is given. A clear window, in which it stays under 1 just above the plasmon, is looked for only where the plasmon lies under 5 eV.", "The absorption of a small sphere of it in water has no strong, clear peak between 0.5 and 5 eV, but rises to 59 μm² per μm³ by 5 eV. The sphere's plasmon needs ε₁ near −3.5 and a small ε₂."]}, "run_times": {"this_property": ["r²SCAN single point with independent-particle optics (6 atoms, 1,024 k-points, 110 bands, k·p interpolation between the k-points, spin-polarised): 2.1 min on 4 vCPUs (Intel Xeon)."]}}